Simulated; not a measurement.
{"material": "amorphous B₅₀N₅₀ at 2.188 g/cm³", "family": "covalent amorphous films", "design": {"base": "B", "second": "N", "second_percent": 50, "third": null, "third_percent": 0, "fourth": null, "fourth_percent": 0, "packing": 60}, "nominal_atomic_percent": {"B": 50.0, "N": 50.0}, "method": "One cell of this glass, which learned potentials quenched from the melt and DFT then relaxed. One cell's values scatter about the glass's. Springs hindered gas molecules from forming while it was hot, and where there is Si they also hinder any O from bonding to C or H. The density is an input. So fast a quench leaves far more dangling bonds than a real film has, and the composition may really crystallise or unmix. VASP then calculated the cells in r²SCAN+rVV10 at one k-point, without spin. A cell counts as relaxed if no force is over 0.15 eV/Å. A learned potential proposes how the ions follow a strain or a field, and directions in which it slides are pinned. That can leave one cell's modulus a fifth too high. The moduli are Voigt's averages, an upper bound. Neighbours are counted within 0.4 Å of the sum of their covalent radii but not across four-membered rings, and their means are over the atoms other than hydrogen. The mean bond length averages each kind of bond's median, and leaves out bonds to hydrogen. The formation energy is from the elements' crystals and molecules, whose runs had their own cutoff and k-meshes, with no correction. The electrons' responses are plain r²SCAN's. The spectrum is of independent electrons on a finer mesh, with the empty bands raised by HSE06's shift. The index is at 633 nm, from ε∞ in a finite field, with that spectrum's dispersion. A defect's absorption can pull a cell's index below √ε∞.", "check_against_measurements": {"summary": "Against measurements on deposited films, at their measured densities, this method's mean error, and its root-mean-square error in a change, were: Young's modulus 15% high and 31% (9 cases, and 4 with no value); index 31% high and 76% (10 cases, and 7 with no value); dielectric constant κ 4% low and 23% (13 cases, and 1 with no value). Over amorphous materials of all sorts, they were 1% high and 2% for 50 bond lengths, and 1% high and 13% for 53 coordination numbers. The index did no better than predicting no change. No formation energy or thermal conductivity was compared.", "properties": {"Young's modulus": {"bar": "missed, with an error in a change of 31%, against a bar of 22% and 143% for predicting no change", "least_change_taken_as_resolved": "37%"}, "dielectric constant κ": {"bar": "missed, with an error in a change of 23%, against a bar of 15% and 40% for predicting no change", "least_change_taken_as_resolved": "27%"}, "mean bond length": {"bar": "missed, with an error in a change of 2.7% among films, against a bar of 2% and 22% for predicting no change", "least_change_taken_as_resolved": "4%"}, "mean coordination number": {"bar": "missed, with an error in a change of 13% (15% among films), against a bar of 10% and 69% for predicting no change", "least_change_taken_as_resolved": "17%"}}, "failed": {"refractive index": "an error in a change of 76%, against a bar of 3.5% and 18% for predicting no change"}}, "atoms_in_the_cell": {"B": 50, "N": 50}, "density_g_per_cm3": 2.188, "youngs_modulus_gpa": 185.473, "mean_coordination": 3.06, "mean_bond_length_angstrom": 1.464, "formation_energy_ev_per_atom": -0.947, "pressure_gpa": -0.34, "bulk_modulus_gpa": 167.319, "shear_modulus_gpa": 70.508, "failures": [], "structure_from_the_learned_potential": {"cubic_cell_side_angstrom": 9.802, "positions_angstrom": {"B": [[4.98, 1.716, 4.667], [5.05, 6.109, 5.821], [5.778, 1.158, 0.335], [5.081, 1.635, 2.05], [8.288, 3.654, 7.668], [3.173, 1.976, 0.31], [7.201, 4.211, 0.055], [2.026, 0.195, 8.635], [0.97, 4.133, 6.927], [3.155, 0.565, 6.168], [6.831, 8.99, 4.307], [1.654, 9.759, 4.181], [2.287, 7.901, 0.226], [5.424, 9.45, 6.159], [7.19, 2.714, 2.045], [2.715, 3.829, 8.42], [9.217, 2.752, 0.026], [3.059, 1.87, 3.354], [6.35, 7.609, 2.211], [9.304, 2.64, 5.585], [3.415, 4.217, 2.839], [0.743, 1.672, 0.554], [5.909, 6.72, 4.51], [3.389, 4.154, 6.18], [2.139, 0.152, 1.721], [3.826, 9.168, 8.044], [6.206, 6.397, 0.091], [5.628, 7.503, 7.842], [8.126, 0.221, 6.184], [0.716, 9.672, 6.516], [1.18, 5.931, 8.818], [5.405, 4.324, 4.413], [6.209, 2.977, 6.449], [1.252, 7.945, 2.622], [1.803, 5.907, 1.489], [9.733, 6.105, 3.333], [6.728, 1.004, 8.032], [7.055, 0.116, 2.143], [1.606, 3.51, 4.594], [9.124, 7.631, 8.854], [5.879, 4.96, 2.042], [9.107, 3.518, 3.463], [9.08, 0.275, 8.616], [6.336, 5.141, 7.733], [4.309, 2.042, 7.57], [1.827, 3.724, 0.949], [8.039, 1.396, 3.97], [9.569, 8.178, 4.749], [8.022, 5.703, 4.116], [6.948, 8.803, 9.69]], "N": [[4.506, 1.668, 0.728], [0.973, 6.563, 2.483], [6.303, 0.313, 9.201], [8.045, 0.747, 7.592], [6.789, 9.307, 5.695], [1.597, 4.725, 8.129], [2.739, 3.187, 3.714], [6.615, 5.452, 4.328], [2.424, 4.669, 1.86], [9.491, 3.434, 6.816], [1.886, 0.241, 5.621], [4.811, 4.47, 2.971], [4.899, 8.657, 7.265], [7.028, 4.063, 6.994], [3.629, 3.343, 7.401], [2.186, 0.73, 3.061], [0.547, 3.069, 0.982], [6.447, 5.188, 9.149], [9.323, 1.324, 9.756], [0.295, 3.036, 4.399], [2.789, 3.262, 9.707], [2.814, 8.743, 8.95], [6.541, 1.429, 1.623], [4.514, 1.609, 3.283], [8.11, 2.554, 3.083], [8.291, 3.591, 9.126], [7.5, 0.161, 3.474], [6.055, 6.343, 1.539], [9.79, 6.575, 8.489], [8.94, 4.916, 3.285], [8.426, 1.531, 5.313], [5.74, 1.939, 7.43], [6.222, 7.833, 3.66], [0.872, 8.613, 3.84], [6.183, 7.604, 9.142], [6.787, 8.74, 1.433], [4.381, 4.9, 5.45], [6.795, 3.965, 1.424], [0.727, 0.161, 7.935], [2.066, 1.013, 0.46], [9.349, 9.063, 5.894], [2.022, 6.502, 0.166], [4.481, 0.585, 5.508], [5.595, 6.247, 7.154], [1.98, 8.574, 1.527], [5.685, 2.894, 5.084], [8.469, 8.752, 9.216], [3.325, 0.793, 7.692], [8.967, 6.901, 4.303], [1.948, 4.11, 5.835]]}}, "structure_relaxed_by_dft": {"cubic_cell_side_angstrom": 9.802, "positions_angstrom": {"B": [[4.985, 1.711, 4.658], [5.071, 6.05, 5.86], [5.779, 1.134, 0.349], [5.065, 1.61, 2.042], [8.319, 3.652, 7.675], [3.199, 1.958, 0.277], [7.218, 4.201, 0.056], [2.049, 0.239, 8.667], [0.982, 4.124, 6.923], [3.17, 0.577, 6.174], [6.811, 8.978, 4.321], [1.658, 9.774, 4.191], [2.231, 7.917, 0.232], [5.414, 9.432, 6.178], [7.167, 2.711, 2.062], [2.741, 3.816, 8.42], [9.229, 2.763, 0.038], [3.052, 1.878, 3.339], [6.359, 7.606, 2.197], [9.312, 2.606, 5.61], [3.41, 4.237, 2.818], [0.761, 1.699, 0.536], [5.919, 6.713, 4.482], [3.363, 4.144, 6.155], [2.126, 0.161, 1.725], [3.81, 9.149, 8.052], [6.24, 6.395, 0.082], [5.613, 7.493, 7.848], [8.127, 0.168, 6.196], [0.737, 9.688, 6.537], [1.179, 5.927, 8.783], [5.404, 4.305, 4.383], [6.246, 2.977, 6.428], [1.239, 7.968, 2.644], [1.774, 5.939, 1.51], [9.743, 6.108, 3.372], [6.717, 1.009, 8.045], [7.065, 0.111, 2.149], [1.587, 3.512, 4.575], [9.118, 7.658, 8.703], [5.87, 4.956, 2.016], [9.086, 3.505, 3.494], [9.14, 0.318, 8.643], [6.382, 5.132, 7.73], [4.332, 2.04, 7.555], [1.856, 3.747, 0.907], [7.975, 1.401, 4.012], [9.572, 8.184, 4.77], [8.026, 5.725, 4.145], [6.946, 8.796, 9.679]], "N": [[4.501, 1.609, 0.715], [0.978, 6.578, 2.529], [6.308, 0.303, 9.2], [8.057, 0.71, 7.605], [6.79, 9.245, 5.725], [1.605, 4.71, 8.136], [2.716, 3.204, 3.677], [6.608, 5.457, 4.356], [2.424, 4.708, 1.823], [9.525, 3.389, 6.84], [1.899, 0.256, 5.632], [4.811, 4.468, 2.948], [4.873, 8.624, 7.261], [7.072, 4.063, 6.984], [3.623, 3.322, 7.364], [2.178, 0.742, 3.056], [0.571, 3.104, 0.942], [6.499, 5.195, 9.145], [9.313, 1.317, 0.007], [0.281, 2.991, 4.409], [2.849, 3.269, 9.716], [2.794, 8.742, 8.955], [6.543, 1.414, 1.627], [4.506, 1.613, 3.273], [8.057, 2.563, 3.131], [8.31, 3.589, 9.126], [7.455, 0.168, 3.499], [6.078, 6.338, 1.533], [0.005, 6.606, 8.371], [8.944, 4.913, 3.331], [8.363, 1.535, 5.374], [5.774, 1.953, 7.43], [6.172, 7.842, 3.656], [0.859, 8.639, 3.859], [6.186, 7.605, 9.136], [6.852, 8.726, 1.429], [4.372, 4.901, 5.42], [6.787, 3.949, 1.415], [0.748, 0.204, 7.953], [2.066, 1.019, 0.449], [9.363, 9.061, 5.926], [1.903, 6.526, 0.167], [4.492, 0.589, 5.515], [5.591, 6.22, 7.169], [1.951, 8.588, 1.532], [5.669, 2.909, 5.085], [8.462, 8.771, 9.134], [3.346, 0.801, 7.706], [8.953, 6.916, 4.328], [1.933, 4.136, 5.81]]}}, "run_times": ["melt and quenches on learned NEPs in LAMMPS, and an anneal on PET-MAD-S 1.6, 6 runs (100 atoms): 4,139 to 4,462 s each on 4 vCPUs (AMD EPYC).", "r²SCAN+rVV10 relaxation in VASP, 5 runs (100 atoms): 176 to 1,944 s each on 16 vCPUs (AMD EPYC, Intel Xeon).", "r²SCAN response to a field in VASP, 3 runs (100 atoms): 347 to 831 s each on 16 vCPUs (AMD EPYC).", "r²SCAN+rVV10 force constants in VASP, 3 runs (100 atoms): 440 to 761 s each on 16 vCPUs (AMD EPYC).", "r²SCAN+rVV10 elastic constants in VASP, 5 runs (100 atoms): 316 to 2,751 s each on 16 vCPUs (AMD EPYC, Intel Xeon).", "HSE06 levels in VASP, 3 runs (100 atoms): 48 to 72 s each on 16 vCPUs (AMD EPYC, Intel Xeon).", "r²SCAN optical spectrum in VASP, 3 runs (100 atoms): 239 to 310 s each on 16 vCPUs (AMD EPYC, Intel Xeon).", "r²SCAN response to a field in VASP (again, by damped steps, as the Born charges had missed their sum rule) (100 atoms): 1,350 s on 16 vCPUs (AMD EPYC)."]}